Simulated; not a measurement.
{"formula": "YB2", "space_group": "P6/mmm", "property": "relaxed structure and ground state", "method": {"name": "r²SCAN+rVV10", "program": "dft", "in_general": "The crystal is relaxed with density functional theory in a plane-wave PAW code, using r²SCAN+rVV10, with spin. That is r²SCAN, a meta-GGA functional, with the nonlocal rVV10 term for dispersion forces. DFT starts from a learned potential's guess (PET-MAD or PET-OMat) where that lies near the starting structure, and from the starting structure too where the guess goes far. A few collinear magnetic orders are tried wherever a moment survives, and the relaxation keeps the starting symmetry unless such an order lowers it. All this is at 0 K, for perfectly ordered crystals, without zero-point energy, spin–orbit coupling or a Hubbard U."}, "structure": {"cell": {"a": 3.294, "c": 3.859}, "sites": [["Y", "1a", 0, 0, 0], ["B", "2d", "1/3", "2/3", 0.5]], "relaxed_in": "r²SCAN+rVV10", "starting_structure": "a measured one from the Crystallography Open Database", "before_relaxation": {"space_group": "P6/mmm", "cell": {"a": 3.304, "c": 3.846}, "sites": [["Y", "1a", 0, 0, 0], ["B", "2d", "1/3", "2/3", 0.5]]}}, "values": {"volume_Å3_per_atom": 12.09, "density_g_per_cm3": 5.06, "formation_energy_eV_per_atom": -0.653, "cohesive_energy_eV_per_atom": 6.3, "band_gap_eV": 0.0, "magnetic_order": "none"}, "measured": ["Measured at an unlisted temperature: a = 3.304 Å and c = 3.846 Å (High Temperatures-High Pressures 22, 453, 1990; COD 1510853). The relaxed volume is 0.3% smaller."], "notes_on_the_results": {"notes": ["Relaxed YB₂: space group P6/mmm, 3 atoms in the primitive cell, 12.09 Å³ per atom, 5.06 g/cm³", "Neighbours: Y has 12 B at 2.71 Å and 6 Y at 3.29 Å. B has 3 B at 1.90 Å and 6 Y at 2.71 Å.", "Formation energy: −0.653 eV per atom, from hcp Y (space group P6_3/mmc, ferromagnetic in r²SCAN+rVV10, unlike the real metal; the moments lower it by about 40 meV per atom) and α-rhombohedral B (space group R-3m).", "Cohesive energy: 6.30 eV per atom, from free atoms. The elements' own are Y 4.34, B 6.30. The calculated values leave out spin–orbit coupling.", "Magnetism: no moments. No lower state came from starting with parallel spins.", "Band gap (r²SCAN+rVV10): none, so it is a metal. The density of states at the Fermi level, averaged over about 0.1 eV, is 0.29 per eV per atom."]}, "run_times": {"this_calculation": ["r²SCAN+rVV10 single point, 4 runs (3 atoms): from 3 s (294 k-points, spin-polarised) to 6 s (1,089 k-points, spin-polarised, light settings) on 4 vCPUs, summing to 18 s.", "r²SCAN+rVV10 relaxation (3 atoms, 1,210 k-points, 6 steps): 4 s on 4 vCPUs (AMD EPYC).", "r²SCAN+rVV10 relaxation (3 atoms, 6,800 k-points, 4 steps): 9 s on 16 vCPUs (Intel Xeon).", "r²SCAN+rVV10 single point with band energies (3 atoms, 1,440 k-points, bands at 414 k-points): 4 s on 4 vCPUs (AMD EPYC).", "Together these used 4.1 vCPU-minutes."]}}